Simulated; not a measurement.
{"formula": "NbRh5Zn4", "space_group": "P4/mmm", "property": "orbital make-up of the electronic states", "method": {"name": "r²SCAN, with Löwdin's projections of the states", "program": "our DFT code", "known_error": "In our tests on 61 crystals, our DFT code and VASP agreed within 0.05 eV on a centre and 1 point on a share nine times in ten, but another choice of orbitals often changes a share by 10 to 60% of itself, and typically moves a centre by 0.1 eV, or by 0.3 for an early metal's d and 0.7 for a metal's p."}, "notes": ["Our DFT code projects the states on free atoms' orbitals, made orthogonal by Löwdin's method, and our own script averages over energy, so counts and shares are approximate.", "A shell's centre is the mean energy of the middle 80% of its filled states, over all its element's atoms, and its marks are the means around their 10% and 90% points. Its count includes its share of the bonds, so a formally empty shell has one too.", "In our tests against measurement (in arXiv:1505.05245 and arXiv:2007.11150), r²SCAN put the d states of Zn and Cd 1.6 to 3.2 eV too high.", "Energies are from the Fermi level, and states are counted down to −12 eV, or −17 for Nb 4d and Zn 3d. A shell may have gaps between its marks, so its centre is a mean and needn't be a level. Weight in a distant band can pull a mark far out, and the centre too.", "Densities of states are of both spins, and are converged to about 5%, except beside narrow peaks and in dips. Those at the Fermi level are averaged over about 0.1 eV, so beside a steep edge they take in its tail.", "The rest of the states lies in shells that aren't named, such as most elements' outer s, or in no orbital, as between the atoms. Most metals' empty p shells aren't projected on, so their neighbours' counts and shares take in part of that weight."], "structure": {"cell": {"a": 3.071, "c": 14.743}, "sites": [["Nb", "1a", 0, 0, 0], ["Rh", "1d", 0.5, 0.5, 0.5], ["Rh", "2h", 0.5, 0.5, 0.1047], ["Rh", "2h", 0.5, 0.5, 0.303], ["Zn", "2g", 0, 0, 0.2103], ["Zn", "2g", 0, 0, 0.4027]], "relaxed_in": "r²SCAN", "starting_structure": "a calculated one from the Alexandria database"}, "values": {"filled_shells": {"Nb 4d": {"electrons_per_atom": 4.0, "centre_eV": -3.64, "lower_mark_eV": -5.5, "upper_mark_eV": -0.9}, "Rh 4d": {"electrons_per_atom": 8.6, "centre_eV": -2.48, "lower_mark_eV": -5.1, "upper_mark_eV": -0.7}, "Zn 3d": {"electrons_per_atom": 10.0, "centre_eV": -6.92, "lower_mark_eV": -7.3, "upper_mark_eV": -6.0}}, "states_at_the_fermi_level_per_eV_per_atom": 0.55, "mean_states_per_eV_per_atom_in_ranges_from_the_fermi_level": {"−1.5 to 0 eV": 0.96, "−0.3 to 0 eV": 0.48, "0 to 0.3 eV": 0.58, "0 to 1.5 eV": 0.49}, "shares_at_the_fermi_level_percent": {"Rh 4d": 57, "Nb 4d": 25, "Zn 3d": 1, "the rest": 17}, "states_at_the_fermi_level_per_eV_per_atom_of_its_element": {"Nb 4d": 1.4, "Rh 4d": 0.62, "Zn 3d": 0.016}}, "ground_state": {"method": "r²SCAN", "program": "our DFT code", "energy_above_hull_meV_per_atom": 94, "magnetic_order": "none"}, "notes_on_the_results": {"notes": ["Within 1.5 eV of the Fermi level the density of states, per eV and atom and averaged over about 0.1 eV, is highest (1.27) at −0.70 eV. Within 1.5 eV of the Fermi level it is lowest (0.35) at +0.75 eV."]}, "run_times": {"this_property": ["Our DFT code, r²SCAN single point with density of states (10 atoms, 432 k-points, 2,205-point k-mesh for the density of states): 17 s on 16 vCPUs (AMD EPYC)."]}}